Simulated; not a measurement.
{"formula": "Yb2Ni3B6", "space_group": "Cmmm", "property": "Bader charges", "method": {"name": "r²SCAN, with Bader's analysis of the density", "program": "our DFT code", "known_error": "In our tests on over 100 crystals, our DFT code's and VASP's mean charges of an element differed by 0.01 e in the median, and by about 0.3 e at most, in perchlorates, where our DFT code's match a calculation with all the electrons."}, "notes": ["Sites are numbered by element in the order of the structure's list, and are given only where an element's atoms differ by 0.05 e or more.", "A Bader charge is not an oxidation state: in a salt it's usually smaller, and in an alloy it also counts how the atoms share the space.", "Our own script averages the atoms' charges, and gives any maximum of the density on a bond between two like atoms of a non-metal or metalloid to those atoms.", "Electrons between the atoms, as in an electride, count as an atom's unless the density has a maximum there.", "The values leave out spin–orbit coupling.", "The remaining notes are on the crystal's structure and ground state.", "r²SCAN binds trivalent Yb too weakly, by about 0.6 eV for each Yb atom beyond its usual error, and divalent YbCl₂ by 0.4, in our tests against measurement. It also puts Yb's filled 4f levels too high, which narrows the gap of a compound of divalent Yb or closes it."], "caution": "The crystal's structure or ground state is in some doubt; see the notes after the results.", "structure": {"cell": {"a": 7.638, "b": 8.638, "c": 3.411}, "sites": [["Yb", "4i", 0, 0.2233, 0], ["Ni", "2c", 0.5, 0, 0.5], ["Ni", "4g", 0.2763, 0, 0], ["B", "4h", 0.1136, 0, 0.5], ["B", "8q", 0.2352, 0.35, 0.5]], "relaxed_in": "r²SCAN", "starting_structure": "a measured one from the Crystallography Open Database"}, "values": {"mean_charges_e": {"Yb": 1.6, "Ni": -0.11, "B": -0.48}, "charges_of_unlike_sites_e": {"B1": -0.43, "B2": -0.5}, "mean_basin_volumes_Å3": {"Yb": 12.7, "Ni": 11.2, "B": 8.9}}, "ground_state": {"method": "r²SCAN", "program": "our DFT code", "energy_above_hull_meV_per_atom": 15, "magnetic_order": "antiferromagnetic", "kind_of_order_is_decided_in_this_method": false}, "notes_on_the_results": {"notes": ["The remaining notes are on the crystal's structure and ground state.", "The magnetic order is undecided, since the lowest states are too close to rank with confidence. DFT often gives a metal weak moments that the real one lacks, so this one's may not be real.", "Spin–orbit coupling takes the ground state's density of states at the Fermi level from 0.89 to 1.31 per eV per atom. So large a change may come from a sharp peak, and is then unreliable.", "Spin–orbit coupling takes the ground state's largest spin moment from 0.44 to 0.25 μB."]}, "run_times": {"this_property": ["Our DFT code, r²SCAN single point with Bader charges (22 atoms, 392 k-points, spin-polarised): 81 s on 16 vCPUs (AMD EPYC)."]}}